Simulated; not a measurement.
{"series": "Capture at the levels of C_O–N_O in Hf₀.₅Zr₀.₅O₂ in hafnia's polar orthorhombic form, with Hf and Zr in alternate (001) planes", "what_changes": "the charge", "about": "These values are gathered from the members' own records, and the series may have further members that aren't given here. A pair of members is compared in the methods that have both. The methods disagree on it if two put it in opposite orders, each by more than any stated margin, and it's otherwise too close to tell if one is within that margin. Signs are counted likewise. A percentage is null where the mean size is within the margin. Agreement between methods doesn't show that they're right.", "quantities": [{"quantity": "the level above the valence band, in eV", "methods_and_checks": ["DFT, in supercells of 120 to 224 sites, with the screened hybrid HSE06, r²SCAN with 1/ε∞ of exact exchange (DD-r²SCAN), the middle-range hybrid HISS and plain r²SCAN. Each has its own band edges and its own curves, along the line between the two charges' minima. A small v is a vacancy. HSE06's levels passed their lab check, missing 55 measured ones, mostly in Si, Ge and GaN, by 0.13 eV on average (10% of the gap), while HISS's and r²SCAN's failed it. HSE06's differences within a host missed by 0.14 eV, nearly their own mean size, its only three in oxides were about 0.4 eV too shallow, and no gate oxide or silicon nitride was checked."], "members": [{"member": "(+2/+1)", "note": "It lies on site 3 of O's 4 kinds (2 Hf and 2 Zr at a mean 2.19 Å in the crystal) and site 4 of O's 4 kinds (2 Hf and 2 Zr at a mean 2.19 Å in the crystal). +2 is never the stable charge.", "HSE06": 2.76, "DD-r²SCAN": 3.17, "HISS": 3.38, "r²SCAN": 2.01}, {"member": "(+1/0)", "note": "It lies on site 3 of O's 4 kinds (2 Hf and 2 Zr at a mean 2.19 Å in the crystal) and site 4 of O's 4 kinds (2 Hf and 2 Zr at a mean 2.19 Å in the crystal).", "HSE06": 3.61, "DD-r²SCAN": 3.94, "HISS": 4.23, "r²SCAN": 2.79}, {"member": "(-2/-3)", "note": "It lies on site 3 of O's 4 kinds (2 Hf and 2 Zr at a mean 2.19 Å in the crystal) and site 4 of O's 4 kinds (2 Hf and 2 Zr at a mean 2.19 Å in the crystal). -2 is never the stable charge. Its own record has further notes.", "HSE06": 3.26, "DD-r²SCAN": 3.71, "HISS": 3.96, "r²SCAN": 2.56}], "agreement": {"margin": 0.03, "all methods": {"on_each_member's_sign": {"disagree": 0}, "on_each_pair's_order": {"disagree": 0}}, "DD-r²SCAN against HSE06": {"on_each_member's_sign": {"disagree": 0}, "on_each_pair's_order": {"disagree": 0}, "mean_difference": 0.397, "mean_absolute_difference_as_percent_of_the_mean_size": 12.4, "mean_absolute_difference_in_changes_between_members_as_percent_of_their_mean_size": 14.1}, "HISS against HSE06": {"on_each_member's_sign": {"disagree": 0}, "on_each_pair's_order": {"disagree": 0}, "mean_difference": 0.647, "mean_absolute_difference_as_percent_of_the_mean_size": 20.1, "mean_absolute_difference_in_changes_between_members_as_percent_of_their_mean_size": 9.4}, "r²SCAN against HSE06": {"on_each_member's_sign": {"disagree": 0}, "on_each_pair's_order": {"disagree": 0}, "mean_difference": -0.757, "mean_absolute_difference_as_percent_of_the_mean_size": 23.6, "mean_absolute_difference_in_changes_between_members_as_percent_of_their_mean_size": 14.1}}}, {"quantity": "the mean of the two charges' relaxation energies, in eV", "methods_and_checks": ["DFT, in supercells of 120 to 224 sites, with the screened hybrid HSE06, r²SCAN with 1/ε∞ of exact exchange (DD-r²SCAN), the middle-range hybrid HISS and plain r²SCAN. Each has its own band edges and its own curves, along the line between the two charges' minima. A small v is a vacancy. These missed their lab check: 20 in HSE06, mostly in GaN, were too large by 0.17 eV on average (53% of their mean), as an offset and not a factor, though changes within a host were good to 28%."], "members": [{"member": "(+2/+1)", "note": "It lies on site 3 of O's 4 kinds (2 Hf and 2 Zr at a mean 2.19 Å in the crystal) and site 4 of O's 4 kinds (2 Hf and 2 Zr at a mean 2.19 Å in the crystal). +2 is never the stable charge.", "HSE06": 1.16, "DD-r²SCAN": 1.18, "HISS": 1.25, "r²SCAN": 1.06}, {"member": "(+1/0)", "note": "It lies on site 3 of O's 4 kinds (2 Hf and 2 Zr at a mean 2.19 Å in the crystal) and site 4 of O's 4 kinds (2 Hf and 2 Zr at a mean 2.19 Å in the crystal).", "HSE06": 1.19, "DD-r²SCAN": 1.24, "HISS": 1.31}, {"member": "(-2/-3)", "note": "It lies on site 3 of O's 4 kinds (2 Hf and 2 Zr at a mean 2.19 Å in the crystal) and site 4 of O's 4 kinds (2 Hf and 2 Zr at a mean 2.19 Å in the crystal). -2 is never the stable charge. Its own record has further notes.", "HSE06": 1.02, "DD-r²SCAN": 1.05, "r²SCAN": 0.95}]}, {"quantity": "the classical barrier to capturing an electron, in eV, where the level is in the gap and the curves give one under 2.5", "methods_and_checks": ["DFT, in supercells of 120 to 224 sites, with the screened hybrid HSE06, r²SCAN with 1/ε∞ of exact exchange (DD-r²SCAN), the middle-range hybrid HISS and plain r²SCAN. Each has its own band edges and its own curves, along the line between the two charges' minima. A small v is a vacancy. These missed their lab check: half of 16 in HSE06 were 0.12 to 2.3 eV where the measured activation energy is under 0.09, so a high one doesn't show that the real capture is slow."], "members": [{"member": "(+2/+1)", "note": "It lies on site 3 of O's 4 kinds (2 Hf and 2 Zr at a mean 2.19 Å in the crystal) and site 4 of O's 4 kinds (2 Hf and 2 Zr at a mean 2.19 Å in the crystal). +2 is never the stable charge."}, {"member": "(+1/0)", "note": "It lies on site 3 of O's 4 kinds (2 Hf and 2 Zr at a mean 2.19 Å in the crystal) and site 4 of O's 4 kinds (2 Hf and 2 Zr at a mean 2.19 Å in the crystal). DD-r²SCAN's and HISS's rest on an extended curve."}, {"member": "(-2/-3)", "note": "It lies on site 3 of O's 4 kinds (2 Hf and 2 Zr at a mean 2.19 Å in the crystal) and site 4 of O's 4 kinds (2 Hf and 2 Zr at a mean 2.19 Å in the crystal). -2 is never the stable charge. Its own record has further notes."}]}, {"quantity": "the classical barrier to capturing a hole, in eV, where the level is in the gap and the curves give one under 2.5", "methods_and_checks": ["DFT, in supercells of 120 to 224 sites, with the screened hybrid HSE06, r²SCAN with 1/ε∞ of exact exchange (DD-r²SCAN), the middle-range hybrid HISS and plain r²SCAN. Each has its own band edges and its own curves, along the line between the two charges' minima. A small v is a vacancy. These missed their lab check: half of 16 in HSE06 were 0.12 to 2.3 eV where the measured activation energy is under 0.09, so a high one doesn't show that the real capture is slow."], "members": [{"member": "(+2/+1)", "note": "It lies on site 3 of O's 4 kinds (2 Hf and 2 Zr at a mean 2.19 Å in the crystal) and site 4 of O's 4 kinds (2 Hf and 2 Zr at a mean 2.19 Å in the crystal). +2 is never the stable charge."}, {"member": "(+1/0)", "note": "It lies on site 3 of O's 4 kinds (2 Hf and 2 Zr at a mean 2.19 Å in the crystal) and site 4 of O's 4 kinds (2 Hf and 2 Zr at a mean 2.19 Å in the crystal)."}, {"member": "(-2/-3)", "note": "It lies on site 3 of O's 4 kinds (2 Hf and 2 Zr at a mean 2.19 Å in the crystal) and site 4 of O's 4 kinds (2 Hf and 2 Zr at a mean 2.19 Å in the crystal). -2 is never the stable charge. Its own record has further notes. HSE06's, DD-r²SCAN's, HISS's and r²SCAN's rest on an extended curve."}]}]}